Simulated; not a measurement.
{"material": "amorphous Sc₂Ti₂O₇ on AlGaAs₂", "family": "amorphous insulators on silicon, germanium and other cubic channels", "design": {"channel": "AlGaAs2", "host": "Ti", "guest": "Sc", "share": 0.5, "nitrogen": 0}, "what": "one cell of amorphous Sc₂Ti₂O₇", "formula": "Sc20Ti20O70", "method": "Quenched from the melt with the learned potential PET-MAD, which also gave the vibrations, and relaxed with its cell in r²SCAN (our DFT code). The gap with vibrations is from one snapshot, so its difference from the gap at rest is noisy. A gap is at Γ. It passes over one filled level for every 20 anions, and up to as many empty ones that are spread over fewer than ten atoms. The optical permittivity is from r²SCAN in VASP.", "check_against_measurements": {"summary": "This method failed its check, against internal photoemission from one group on 12 channels and photoemission from seven groups on silicon. Between channels, a change in the insulator's conduction edge over the channel's valence edge was 0.68 eV off (root mean square), where 0.5 was allowed and predicting no change gives 0.70. A change of insulator was 0.69 eV off for electrons, against 0.64, and 0.87 for holes, against 0.92. Without silica, both were about twice as far off as predicting no change. Against internal photoemission, the conduction edges of insulators other than silica lay 0.5 eV too low on silicon, on average, and 0.5 eV too high on germanium. Barriers for holes were 0.7 eV too high on average, and Al₂O₃'s and HfO₂'s on silicon 0.9 to 2.3 eV too high. Nine of the alloy channels weren't compared, SiGe among them. The channel's gap, which the barrier for electrons subtracts, is unchecked, as are the density, the permittivity and the bonds.", "properties": {}}, "caveats": ["By our own rule, a cell is partly crystallised if its cations' strongest Bragg peak is over half a perfect crystal's. Glassy ones have 0.15 to 0.4 of it, and some lie between.", "The hybrid's gaps of these glasses can miss those of real films by about 2 eV either way. Silica's is 9.9 eV against a measured 8.9 (Afanas'ev and Stesmans, 2000)."], "quench_ps": 13.8, "partly_crystallised": false, "density_g_cm3": 3.246, "optical_permittivity_zz": 4.107, "gap_ev": {"r2scan": 3.568, "hse06": 4.713, "dielectric_dependent_pbe0": 5.418, "dielectric_dependent_pbe0_with_vibrations": 5.283}, "cations": {"Sc": {"anions_around": 5.85, "median_bond_angstrom": 2.119}, "Ti": {"anions_around": 5.2, "median_bond_angstrom": 1.885}}, "largest_force_left_ev_angstrom": 0.039, "structure_from_learned_potential": {"lattice_angstrom": [[11.536, 0.0, 0.0], [0.0, 11.536, 0.0], [0.0, 0.0, 11.536]], "sites_fractional": [["Sc", 0.7227, 0.6365, 0.6872], ["O", 0.6433, 0.3173, 0.1479], ["O", 0.2278, 0.1421, 0.2999], ["Sc", 0.2831, 0.3176, 0.2761], ["O", 0.1841, 0.7021, 0.4461], ["O", 0.4454, 0.1034, 0.1788], ["O", 0.661, 0.5304, 0.3073], ["Ti", 0.9621, 0.3792, 0.428], ["O", 0.8378, 0.4052, 0.3286], ["O", 0.9672, 0.8519, 0.4704], ["O", 0.5066, 0.3764, 0.9353], ["O", 0.0831, 0.921, 0.9711], ["O", 0.4705, 0.1022, 0.3926], ["O", 0.4922, 0.9073, 0.7538], ["Ti", 0.1692, 0.5579, 0.3383], ["Sc", 0.0984, 0.0088, 0.1208], ["Ti", 0.3404, 0.0317, 0.2927], ["O", 0.7495, 0.6167, 0.0932], ["Sc", 0.9549, 0.6372, 0.8302], ["Ti", 0.7071, 0.4274, 0.4404], ["O", 0.28, 0.9435, 0.1574], ["Sc", 0.1753, 0.6704, 0.6367], ["Sc", 0.54, 0.3292, 0.7692], ["O", 0.8521, 0.3602, 0.5414], ["Ti", 0.4755, 0.5402, 0.6132], ["O", 0.1428, 0.8588, 0.6469], ["O", 0.1646, 0.5031, 0.6908], ["O", 0.2131, 0.1078, 0.0336], ["O", 0.3104, 0.0824, 0.5897], ["Ti", 0.129, 0.8841, 0.818], ["Ti", 0.8397, 0.3662, 0.708], ["O", 0.407, 0.1452, 0.9332], ["O", 0.3613, 0.8328, 0.5538], ["O", 0.0971, 0.0524, 0.5245], ["Sc", 0.5809, 0.2041, 0.285], ["Sc", 0.4498, 0.2152, 0.5316], ["O", 0.4585, 0.3412, 0.2721], ["Ti", 0.2154, 0.7681, 0.1405], ["O", 0.0902, 0.4778, 0.4557], ["O", 0.2452, 0.9233, 0.3915], ["O", 0.9195, 0.9987, 0.112], ["Ti", 0.2208, 0.9575, 0.5465], ["Sc", 0.4711, 0.5204, 0.308], ["O", 0.703, 0.3079, 0.7449], ["O", 0.3525, 0.658, 0.8234], ["Sc", 0.9319, 0.6537, 0.1329], ["Sc", 0.7812, 0.924, 0.198], ["Ti", 0.3823, 0.0358, 0.0493], ["Ti", 0.5811, 0.9508, 0.3675], ["O", 0.1578, 0.4377, 0.226], ["Sc", 0.0883, 0.4532, 0.0629], ["O", 0.8829, 0.7892, 0.2482], ["O", 0.5513, 0.7003, 0.9477], ["Ti", 0.7042, 0.7221, 0.9832], ["Ti", 0.339, 0.7723, 0.3976], ["Sc", 0.4188, 0.8171, 0.8872], ["O", 0.9891, 0.6821, 0.6559], ["Ti", 0.5087, 0.8488, 0.6156], ["O", 0.7477, 0.5635, 0.5225], ["O", 0.2839, 0.6866, 0.2539], ["O", 0.0699, 0.5253, 0.8977], ["O", 0.4946, 0.1781, 0.6925], ["O", 0.2918, 0.4976, 0.9653], ["O", 0.7393, 0.8694, 0.0374], ["O", 0.9605, 0.903, 0.7797], ["O", 0.1246, 0.6453, 0.0804], ["O", 0.2744, 0.9463, 0.8263], ["O", 0.487, 0.5148, 0.1204], ["O", 0.5468, 0.4971, 0.4771], ["O", 0.1174, 0.3124, 0.9705], ["O", 0.928, 0.735, 0.9818], ["O", 0.5681, 0.6974, 0.6023], ["Ti", 0.1524, 0.1948, 0.4892], ["O", 0.1312, 0.292, 0.6063], ["O", 0.4217, 0.3835, 0.6292], ["Ti", 0.0138, 0.7842, 0.3386], ["Ti", 0.2193, 0.6257, 0.9244], ["O", 0.8433, 0.5179, 0.7531], ["O", 0.7861, 0.7892, 0.6196], ["O", 0.0341, 0.25, 0.3903], ["O", 0.4405, 0.8901, 0.321], ["O", 0.625, 0.2871, 0.4384], ["O", 0.1286, 0.7262, 0.8203], ["O", 0.2569, 0.2448, 0.8053], ["O", 0.3093, 0.485, 0.3785], ["O", 0.4716, 0.6843, 0.3836], ["O", 0.6722, 0.8263, 0.3293], ["O", 0.5935, 0.9427, 0.5245], ["Sc", 0.2526, 0.4258, 0.558], ["Sc", 0.3613, 0.0985, 0.7681], ["O", 0.2961, 0.2771, 0.4579], ["O", 0.4732, 0.9243, 0.0071], ["O", 0.7669, 0.7074, 0.8407], ["O", 0.9253, 0.4788, 0.1138], ["Sc", 0.1151, 0.362, 0.7877], ["O", 0.9574, 0.2999, 0.775], ["Sc", 0.4621, 0.5508, 0.9177], ["Sc", 0.7575, 0.4553, 0.1726], ["Ti", 0.9337, 0.8252, 0.6261], ["Sc", 0.6456, 0.677, 0.4258], ["O", 0.6758, 0.0492, 0.2768], ["O", 0.0249, 0.6314, 0.2921], ["O", 0.2937, 0.7582, 0.0046], ["O", 0.334, 0.5935, 0.5851], ["Sc", 0.9066, 0.9021, 0.9579], ["O", 0.0949, 0.8545, 0.2174], ["O", 0.3328, 0.3088, 0.0993], ["Ti", 0.2599, 0.2419, 0.9692], ["Ti", 0.4907, 0.3633, 0.0962], ["O", 0.5586, 0.5214, 0.7539]]}, "structure_after_r2scan": {"lattice_angstrom": [[11.313, -0.367, 0.194], [-0.367, 11.511, -0.219], [0.194, -0.219, 11.712]], "sites_fractional": [["Sc", 0.7352, 0.6408, 0.677], ["O", 0.6348, 0.3113, 0.1379], ["O", 0.215, 0.1236, 0.2697], ["Sc", 0.2664, 0.3105, 0.2749], ["O", 0.1913, 0.6945, 0.4498], ["O", 0.4481, 0.1115, 0.17], ["O", 0.664, 0.5274, 0.3021], ["Ti", 0.9515, 0.372, 0.4212], ["O", 0.83, 0.394, 0.322], ["O", 0.9768, 0.842, 0.4796], ["O", 0.4989, 0.3946, 0.936], ["O", 0.0977, 0.9022, 0.987], ["O", 0.4606, 0.1029, 0.3846], ["O", 0.5059, 0.8946, 0.75], ["Ti", 0.1623, 0.5576, 0.3388], ["Sc", 0.1127, 0.0118, 0.1414], ["Ti", 0.3405, 0.0283, 0.2852], ["O", 0.7471, 0.6074, 0.0905], ["Sc", 0.954, 0.6302, 0.8306], ["Ti", 0.7038, 0.4324, 0.4353], ["O", 0.2874, 0.94, 0.1468], ["Sc", 0.1707, 0.6699, 0.6333], ["Sc", 0.536, 0.3509, 0.7667], ["O", 0.8381, 0.361, 0.5353], ["Ti", 0.4777, 0.5466, 0.6083], ["O", 0.1563, 0.8576, 0.6553], ["O", 0.1527, 0.5039, 0.6878], ["O", 0.2114, 0.1014, 0.0239], ["O", 0.3182, 0.0793, 0.597], ["Ti", 0.1426, 0.8826, 0.833], ["Ti", 0.8342, 0.3611, 0.7036], ["O", 0.4139, 0.1626, 0.9334], ["O", 0.3714, 0.8359, 0.543], ["O", 0.0952, 0.0435, 0.5376], ["Sc", 0.5751, 0.2047, 0.2768], ["Sc", 0.4443, 0.2207, 0.5291], ["O", 0.4486, 0.3351, 0.2683], ["Ti", 0.2171, 0.7696, 0.1389], ["O", 0.0786, 0.4758, 0.4571], ["O", 0.2502, 0.9255, 0.392], ["O", 0.9335, 0.9983, 0.1268], ["Ti", 0.2254, 0.9557, 0.5479], ["Sc", 0.4686, 0.5125, 0.3085], ["O", 0.6967, 0.3089, 0.7606], ["O", 0.3619, 0.6406, 0.8338], ["Sc", 0.933, 0.6534, 0.1304], ["Sc", 0.7853, 0.925, 0.2049], ["Ti", 0.3875, 0.0434, 0.0372], ["Ti", 0.5807, 0.9594, 0.3683], ["O", 0.1439, 0.4305, 0.2295], ["Sc", 0.0926, 0.4525, 0.063], ["O", 0.8762, 0.7829, 0.2535], ["O", 0.5579, 0.7039, 0.9595], ["Ti", 0.7183, 0.7154, 0.9857], ["Ti", 0.3448, 0.7725, 0.3904], ["Sc", 0.4396, 0.8126, 0.8888], ["O", 0.9814, 0.6901, 0.6637], ["Ti", 0.5202, 0.8538, 0.607], ["O", 0.7576, 0.5745, 0.5071], ["O", 0.2756, 0.6869, 0.2503], ["O", 0.0671, 0.5194, 0.8981], ["O", 0.4943, 0.1965, 0.6859], ["O", 0.2734, 0.5004, 0.9877], ["O", 0.7488, 0.8662, 0.0461], ["O", 0.981, 0.912, 0.7972], ["O", 0.116, 0.6504, 0.0771], ["O", 0.2919, 0.9508, 0.8388], ["O", 0.4822, 0.5076, 0.1289], ["O", 0.5454, 0.5033, 0.4698], ["O", 0.1081, 0.3066, 0.9695], ["O", 0.9208, 0.7319, 0.9829], ["O", 0.5799, 0.7056, 0.5862], ["Ti", 0.1338, 0.1913, 0.4994], ["O", 0.1259, 0.2902, 0.6161], ["O", 0.411, 0.389, 0.6205], ["Ti", 0.0064, 0.78, 0.3406], ["Ti", 0.2182, 0.6245, 0.92], ["O", 0.8463, 0.5146, 0.7392], ["O", 0.7932, 0.8119, 0.6403], ["O", 0.0234, 0.2389, 0.3986], ["O", 0.4437, 0.8899, 0.3049], ["O", 0.6093, 0.2915, 0.436], ["O", 0.1356, 0.7217, 0.82], ["O", 0.2563, 0.2436, 0.8063], ["O", 0.3003, 0.4792, 0.3766], ["O", 0.4729, 0.6833, 0.3735], ["O", 0.6735, 0.8368, 0.3374], ["O", 0.5939, 0.9674, 0.5233], ["Sc", 0.2464, 0.4283, 0.5549], ["Sc", 0.3659, 0.1084, 0.7696], ["O", 0.28, 0.2655, 0.451], ["O", 0.4867, 0.9419, 0.9939], ["O", 0.7709, 0.6945, 0.8392], ["O", 0.9243, 0.4781, 0.1123], ["Sc", 0.1089, 0.3609, 0.7906], ["O", 0.9471, 0.2977, 0.773], ["Sc", 0.4487, 0.5574, 0.9613], ["Sc", 0.7563, 0.4495, 0.1674], ["Ti", 0.9459, 0.8378, 0.6385], ["Sc", 0.6518, 0.6785, 0.4152], ["O", 0.6761, 0.0556, 0.2746], ["O", 0.0202, 0.6271, 0.2945], ["O", 0.306, 0.7521, 0.0057], ["O", 0.3338, 0.5981, 0.5893], ["Sc", 0.9201, 0.905, 0.97], ["O", 0.0978, 0.8518, 0.2255], ["O", 0.3193, 0.308, 0.1008], ["Ti", 0.2505, 0.2401, 0.9667], ["Ti", 0.4833, 0.3529, 0.0932], ["O", 0.5807, 0.5258, 0.7254]]}, "run_times": ["r²SCAN and HSE06 on the channel's crystal in our DFT code (8 atoms): 41 s on 16 vCPUs (AMD EPYC).", "melt, quench and vibrations of the glass with PET-MAD, 6 runs (110 atoms): 2,311 to 3,301 s each on 4 vCPUs (AMD EPYC).", "r²SCAN relaxation of the glass in our DFT code, 6 runs (110 atoms): 186 to 826 s each on 16 vCPUs (AMD EPYC, Intel Xeon).", "levels of the glass in our DFT code, once with HSE06 and twice with dielectric-dependent PBE0, 6 runs (110 atoms): 238 to 871 s each on 16 vCPUs (AMD EPYC, Intel Xeon).", "melt and quench of the insulator on the channel with PET-MAD, 10 runs (232 atoms): 546 to 1,466 s each on 16 vCPUs (AMD EPYC, Intel Xeon).", "r²SCAN relaxation of the stack in our DFT code, 10 runs (232 atoms): 196 to 830 s each on 16 vCPUs (AMD EPYC, Intel Xeon)."]}